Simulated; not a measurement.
{"formula": "TlTmTe2", "space_group": "R-3m", "property": "electric field gradients and quadrupole couplings", "method": {"name": "r²SCAN+rVV10", "program": "our DFT code", "known_error": "In our tests on 74 crystals, 83 quadrupole couplings of various elements lay typically 10% from the measured ones, and within 25% four times in five, though small ones can be far off."}, "notes": ["The gradients are for atoms at rest. Vzz is the tensor's principal value of largest size.", "Spin–orbit coupling is left out, which can move the gradients at and beside Tl and Te. In our tests it moved some heavy elements' by next to nothing, and Bi's in Bi₂Se₃ by over half.", "We haven't compared a gradient at Tl with measurement, so the known error doesn't cover it.", "The remaining notes are on the crystal's structure and ground state.", "Tm is calculated as trivalent, with its 4f electrons held in the core, so their moment and levels are left out. Its PAW file is pslibrary's, regenerated with an added f projector that was set by agreement with VASP.", "Tm's empty 4f level may really lie below the conduction band, and narrow the gap.", "Without spin–orbit coupling, a narrow gap in r²SCAN+rVV10 of a compound of Sb, Te, Hg or Tl can be too wide as well as too narrow.", "With spin–orbit coupling a gap in r²SCAN+rVV10 is usually too narrow, so it needn't be nearer the real one than the gap without.", "The ground state's values with spin–orbit coupling are our DFT code's without it, plus the changes that VASP finds in r²SCAN, since our DFT code can't add it with our PAW files that hold 4f electrons in the core."], "caution": "The crystal's structure or ground state is in some doubt; see the notes after the results.", "structure": {"cell": {"a": 4.355, "c": 24.28}, "sites": [["Tl", "3a", 0, 0, 0], ["Tm", "3b", 0, 0, 0.5], ["Te", "6c", 0, 0, 0.2373]], "relaxed_in": "r²SCAN+rVV10", "starting_structure": "a calculated one from the Materials Project"}, "values": {"sites": {"Tl": {"Vzz_1e21_V_per_m2": -3.68, "asymmetry": 0.0}, "Tm": {"Vzz_1e21_V_per_m2": null}, "Te": {"Vzz_1e21_V_per_m2": 3.57, "asymmetry": 0.0, "Vzz_axis": "along c"}}}, "ground_state": {"method": "r²SCAN+rVV10", "program": "our DFT code", "energy_above_hull_meV_per_atom": 0, "magnetic_order_without_4f_moments": "none"}, "notes_on_the_results": {"notes": ["In 10²¹ V/m², Vzz comes out as −1.04 (asymmetry 0.00) at Tm. That isn't given as a value, since the 4f electrons are frozen as a round shell, which leaves out their own gradient.", "By Löwdin's projections, Te's p orbital along the axis of Vzz holds 1.50 electrons, and the two across it 1.54 each on average. These counts move charge from anions to cations, so they compare only between sites with like neighbours, and to about 0.03 electron. In our tests an imbalance of under 0.2 electron followed the gradient poorly.", "The remaining notes are on the crystal's structure and ground state.", "The ground state's band edges weren't searched for again with spin–orbit coupling, so its gap with that may be too wide."]}, "run_times": {"this_property": ["Our DFT code, r²SCAN+rVV10 single point with electric field gradients (4 atoms, 338 k-points): 6 s on 4 vCPUs (AMD EPYC).", "Our DFT code, r²SCAN+rVV10 single point (4 atoms, 338 k-points): 7 s on 4 vCPUs (AMD EPYC).", "Together these used 52 vCPU-seconds."]}}